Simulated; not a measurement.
{"formula": "EuHCl", "space_group": "P4/nmm", "property": "orbital make-up of the electronic states", "method": {"name": "r²SCAN, with Löwdin's projections of the states", "program": "our DFT code", "known_error": "In our tests on 61 crystals, our DFT code and VASP agreed within 0.05 eV on a centre and 1 point on a share nine times in ten, but another choice of orbitals often changes a share by 10 to 60% of itself, and typically moves a centre by 0.1 eV, or by 0.3 for an early metal's d and 0.7 for a metal's p."}, "notes": ["Our DFT code projects the states on free atoms' orbitals, made orthogonal by Löwdin's method, and our own script averages over energy, so counts and shares are approximate.", "A shell's centre is the mean energy of the middle 80% of its filled states, over all its element's atoms, and its marks are the means around their 10% and 90% points. Its count includes its share of the bonds, so a formally empty shell has one too.", "Energies are from the valence-band top, and states are counted down to −12 eV, or −17 for Eu 5d and Cl 3p. A shell may have gaps between its marks, so its centre is a mean and needn't be a level. Weight in a distant band can pull a mark far out, and the centre too.", "The shares of the highest filled and the lowest empty state are means over any states that are degenerate with them. Those within 0.3 eV can differ, since a flatter band nearby can outweigh that state.", "The rest of the states lies in shells that aren't named, such as most elements' outer s, or in no orbital, as between the atoms. Most metals' empty p shells aren't projected on, so their neighbours' counts and shares take in part of that weight.", "The d shell of Eu is wide enough to take in part of the neighbours' states, so its weight in the filled states can be too high.", "These states are calculated without spin–orbit coupling, which would split Eu 4f.", "The remaining notes are on the crystal's structure and ground state.", "r²SCAN can make the volume of a compound of divalent Eu 5% too small.", "r²SCAN puts europium's filled 4f states too high, so the real gap may be much wider than r²SCAN's.", "r²SCAN can choose the wrong magnetic order, or give one to a crystal that really has none."], "structure": {"origin_choice": 2, "cell": {"a": 4.013, "c": 6.926}, "sites": [["Eu", "2c", 0.25, 0.25, 0.201], ["H", "2a", 0.75, 0.25, 0], ["Cl", "2c", 0.25, 0.25, 0.6491]], "relaxed_in": "r²SCAN", "starting_structure": "a calculated one from the Materials Project"}, "values": {"filled_shells": {"Eu 5d": {"electrons_per_atom": 1.1, "centre_eV": -4.89, "lower_mark_eV": -6.8, "upper_mark_eV": -2.8}, "Eu 4f": {"electrons_per_atom": 7.0, "centre_eV": -0.11, "lower_mark_eV": -0.2, "upper_mark_eV": 0.0}, "H 1s": {"electrons_per_atom": 1.2, "centre_eV": -4.03, "lower_mark_eV": -5.6, "upper_mark_eV": -3.7}, "Cl 3p": {"electrons_per_atom": 5.4, "centre_eV": -5.88, "lower_mark_eV": -6.8, "upper_mark_eV": -4.9}}, "shares_within_0.3_eV_of_the_valence_band_top_percent": {"Eu 4f": 98, "Eu 5d": 1}, "shares_within_0.3_eV_of_the_conduction_band_bottom_percent": {"Eu 5d": 81, "Eu 4f": 15, "Cl 3p": 1, "the rest": 3}, "shares_of_the_highest_filled_state_percent": {"Eu 4f": 98, "Cl 3p": 1}, "shares_of_the_lowest_empty_state_percent": {"Eu 5d": 75, "Eu 4f": 23, "the rest": 3}, "other_spins_edge_below_the_valence_band_top_eV": 3.46, "other_spins_edge_above_the_conduction_band_bottom_eV": 0.46, "top_and_bottom_have_opposite_spins": false}, "ground_state": {"method": "r²SCAN", "program": "our DFT code", "energy_above_hull_meV_per_atom": 0, "magnetic_order": "ferromagnetic"}, "run_times": {"this_property": ["Our DFT code, r²SCAN single point with density of states (6 atoms, 245 k-points, 1,568-point k-mesh for the density of states, spin-polarised): 14 s on 16 vCPUs (AMD EPYC)."]}}